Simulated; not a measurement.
{"formula": "BaZnAlF7", "space_group": "P2_1/c", "property": "electronic permittivity and Born charges", "method": {"name": "HSE06 perturbation theory, with the ions held, on the structure from r²SCAN", "program": "dft", "known_error": "In our tests of HSE06 on 19 crystals without moments, the electronic permittivity was typically 2% from the measured one, and at worst 35% too low."}, "notes": ["The indices and the reflectance, at normal incidence, hold well below the gap and above the vibrations, and the polarisability is by Clausius and Mossotti's relation. A single permittivity is a mean over directions, and the single index and the reflectance follow from the mean electronic permittivity. The principal indices are listed lowest first, and the birefringence is their spread.", "Tensors have x along a and y in the plane of a and b, and a Born tensor is that of the atom at its site's listed position, with a row for each direction of the field. An element's sites are numbered in the structure's order.", "The structure's stability wasn't tested in HSE06.", "The remaining notes are on the crystal's structure and ground state.", "The gap of a halide in r²SCAN is typically 25 to 35% too narrow, by our tests."], "structure": {"cell": {"a": 5.306, "b": 10.672, "c": 8.968, "beta": 94.69}, "sites": [["Ba", "4e", 0.2229, 0.1681, 0.0417], ["Zn", "4e", 0.1867, 0.563, 0.1136], ["Al", "4e", 0.3091, 0.6216, 0.7367], ["F", "4e", 0.0223, 0.5263, 0.7287], ["F", "4e", 0.1175, 0.7358, 0.2086], ["F", "4e", 0.1557, 0.0952, 0.4976], ["F", "4e", 0.2894, 0.594, 0.5355], ["F", "4e", 0.3269, 0.6494, 0.9343], ["F", "4e", 0.4117, 0.2106, 0.7802], ["F", "4e", 0.4966, 0.0223, 0.2611]], "relaxed_in": "r²SCAN", "starting_structure": "a guess, made by putting other elements into another crystal's structure, and relaxing or resizing it with learned potentials"}, "values": {"electronic_permittivity": 2.22, "refractive_index": 1.49, "principal_refractive_indices": [1.477, 1.492, 1.496], "birefringence": 0.019, "reflectance_below_the_gap": 0.039, "electronic_polarisability_Å3_per_formula_unit": 8.71, "electronic_permittivity_tensor": [[2.19, 0, 0.02], [0, 2.24, 0], [0.02, 0, 2.22]], "born_charges_e": [{"site": "Ba", "mean": 2.67, "tensor": [[2.51, -0.03, 0.06], [0, 2.8, -0.04], [0.03, -0.04, 2.68]]}, {"site": "Zn", "mean": 2.28, "tensor": [[2.24, 0.05, 0.04], [-0.01, 2.29, 0], [0.07, -0.05, 2.3]]}, {"site": "Al", "mean": 2.91, "tensor": [[2.91, -0.07, 0.01], [-0.02, 2.95, -0.01], [0.06, -0.05, 2.87]]}, {"site": "F1", "mean": -1.12, "tensor": [[-1.2, -0.21, 0.14], [-0.21, -1.08, 0.08], [0.17, 0.12, -1.08]]}, {"site": "F2", "mean": -1.13, "tensor": [[-0.97, -0.13, -0.02], [-0.13, -1.42, -0.14], [-0.03, -0.17, -0.99]]}, {"site": "F3", "mean": -1.15, "tensor": [[-1.0, -0.11, -0.17], [-0.09, -1.49, 0.08], [-0.19, 0.06, -0.95]]}, {"site": "F4", "mean": -1.14, "tensor": [[-1.19, -0.02, -0.01], [-0.04, -1.07, -0.04], [0.01, -0.03, -1.17]]}, {"site": "F5", "mean": -1.08, "tensor": [[-0.94, -0.13, 0.21], [-0.11, -0.9, 0.09], [0.14, 0.05, -1.42]]}, {"site": "F6", "mean": -1.13, "tensor": [[-1.16, 0.2, 0.06], [0.21, -0.96, 0.16], [0.06, 0.18, -1.26]]}, {"site": "F7", "mean": -1.1, "tensor": [[-1.21, -0.25, -0.32], [-0.2, -1.11, 0], [-0.31, -0.02, -0.98]]}]}, "ground_state": {"method": "r²SCAN", "program": "dft", "energy_above_hull_meV_per_atom": 0, "magnetic_order": "none"}, "run_times": {"this_property": ["HSE06 single point (40 atoms, 6 k-points): 31 s on 16 vCPUs (Intel Xeon).", "HSE06 DFPT permittivity and Born charges with their ground state (40 atoms, 6 k-points, further k-points of its own for the field's response): 4.3 min on 16 vCPUs (Intel Xeon).", "Together these used 77 vCPU-minutes."]}}